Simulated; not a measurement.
{"title": "an adsorbed Rh atom taking F from the terrace, and leaving as RhF, on Rh(111) with 1 F on the cell's terrace", "sort": "a metal adatom's uptake of a ligand, and its desorption", "process": "chemical etching, by neutral molecules or atoms in a vacuum, with no ions, light or solvent", "equation": "*Rh + *F → RhF(g)", "notation": "A star marks an atom or group that is bound to the metal, and (g) one molecule in the gas. The adatom is written with every ligand that touches it, whether or not that also touches the terrace.", "surface": "Rh(111), with one Rh adatom as *Rh, and 1 further F on the terrace in each cell (1.0 per nm²). A learned potential relaxed 240 arrangements, and DFT 3 of the lowest that have just those ligands on the adatom, a further F near it and a whole terrace. The lowest that kept those ligands and the terrace in DFT is used, and another form may be lower.", "series": [{"series": "A metal's adatom takes a ligand from the terrace and desorbs (the element that it takes: F; the atoms of that element that it already has: 0; its other ligands, which are O atoms: 0; the atoms of that element on the cell's terrace: 1)", "what_changes": "the metal and its face", "here": "Rh on Rh(111)"}, {"series": "A metal's adatom takes a ligand from the terrace and desorbs (the metal and its face: Rh on Rh(111); the atoms of that element that it already has: 0; its other ligands, which are O atoms: 0; the atoms of that element on the cell's terrace: 1)", "what_changes": "the element that it takes", "here": "F"}, {"series": "A metal's adatom takes a ligand from the terrace and desorbs (the metal and its face: Rh on Rh(111); the element that it takes: F; its other ligands, which are O atoms: 0; the atoms of that element on the cell's terrace: 1)", "what_changes": "the atoms of that element that it already has", "here": 0}], "method": {"slab": "The slab was cut from the bulk crystal, with 4 atomic layers. The lowest 2 are held at the bulk's places. For this record DFT relaxed all but the 32 held atoms of the slab's 66 (Rh₆₅F), in a periodic cell of 10.71 by 10.71 Å at 120° (0.99 nm²) that is 22.5 Å high.", "dft": "Plane-wave PAW DFT, with a cutoff of 570 eV (around which the plane waves fade out), a 3×3 mesh of k-points centred on Γ, Gaussian smearing of 0.2 eV and a dipole correction. Each gas is one molecule in a box, at the same cutoff. Structures were converged on r²SCAN+rVV10's own forces, to 0.03 eV/Å unless a doubt says otherwise, by our optimiser, in which a learned potential only chooses the next point. Each energy is then a single point with a search for lower electronic states, magnetic ones included. That search keeps the metal's magnetic order.", "search": "Paths were searched with the potential PET-MAD (PET-MAD-S 1.6, learned from r²SCAN without spin), with D3(BJ) added. From 2 choices of reacting atoms it relaxed 95 poses with the bonds half made, tried to climb from 2 of them to saddles, and drove the bonds from 10 other starts, and found 11 paths, repeats included. The choices were of these sorts: with F pulled along the terrace; with F pulled off the terrace. 5 of the lowest paths were then tried in DFT. The record gives the lowest, preferring those without side reactions. Each saddle has a negative curvature in DFT, and was followed down on both sides. A lower path, or another reaction altogether, may exist. Beside those counts, a second search from 22 new starts, with another learned potential, offered DFT two further paths. Lastly, a learned potential tried 186 hops, turns and uptakes, in search of a lower route, with any minima that the terrace's symmetry or an exchange of like atoms relates taken as one. That gave none.", "zero_point_terms": "They are harmonic, from the vibrations of 8 atoms at and around the reacting bonds, with all the others held."}, "known_errors": ["This sort of step hasn't been checked against measurements. In a related check of 14 measured bonds of H, O, Cl and I atoms to metals, r²SCAN+rVV10 overbound by a mean 12% (28% in the four with a halogen), where RPBE erred by 5%.", "In 25 such steps whose site and path were searched again, from other seeds and harder, the barrier moved by a mean 0.09 eV (16%). It fell by 0.1 to 0.2 eV in four, and rose by 0.1 to 0.5 eV in six. ", "Energies are electronic ones, extrapolated to no smearing, with no zero-point, thermal or entropy terms and no spin–orbit coupling. They hold for this slab and coverage, and the slab's size wasn't varied for this case.", "The adatom stands for one that a step edge, an ion or earlier etching has supplied, and the cost of making it isn't included. Real metals often etch through a thicker reacted layer, or as dimers and trimers, which weren't calculated."], "doubts": ["The leaving molecule has an open shell, for which semilocal DFT without spin–orbit coupling is less sure. That bears only on the energies to the gas.", "Some of these results are doubtful; see the notes after them."], "reacting_bonds": {"mechanism_searched": "The adatom binds one more F, which may also stay bound to the terrace. The path ends at the adsorbed RhF, if that has a minimum, and the desorption is then given only as an energy.", "bonds_to_form": ["Rh65–F66"], "bonds_free_to_break_or_stay": ["Rh54–F66", "Rh50–F66"]}, "outcome": "One saddle was found on the path. The step's largest rise is from the path's end to the products apart. The barrier's saddle is that of the approach across the terrace, with the new bond's atoms still 3.4 Å apart. At the path's end the new ligand is on 1 terrace atom.", "values": [{"quantity": "barrier", "definition": "The energy of the saddle less that of the surface before the step.", "eV": {"r²SCAN+rVV10": 0.16, "rev-vdW-DF2": 0.11, "RPBE": 0.02}, "agreement": "The slab's 2 methods with dispersion span 0.05 eV, or 31% of r²SCAN+rVV10's value.", "zero_point_term_to_add_eV": {"r²SCAN+rVV10": -0.01}}, {"quantity": "reverse barrier", "definition": "The energy of the saddle less that of the path's end.", "eV": {"r²SCAN+rVV10": 0.27, "rev-vdW-DF2": 0.25, "RPBE": 0.19}, "agreement": "The slab's 2 methods with dispersion span 0.02 eV, or 7% of r²SCAN+rVV10's value.", "zero_point_term_to_add_eV": {"r²SCAN+rVV10": -0.01}}, {"quantity": "largest rise", "definition": "Each method's own largest rise from one state to a later one, between the reactants and the products, among the states that it calculated. In r²SCAN+rVV10 it's from the path's end to the products apart.", "eV": {"r²SCAN+rVV10": 3.91, "rev-vdW-DF2": 3.97, "RPBE": 2.84}, "agreement": "The slab's 2 methods with dispersion span 0.06 eV, or 2% of r²SCAN+rVV10's value.", "zero_point_term_to_add_eV": {"r²SCAN+rVV10": -0.03}}, {"quantity": "reaction energy", "definition": "The energy of the products apart less that of the surface before the step. It's negative where the step releases energy. The surface after was relaxed from this path's end, and may not be in its lowest form.", "eV": {"r²SCAN+rVV10": 3.8, "rev-vdW-DF2": 3.82, "RPBE": 2.67}, "agreement": "The slab's 2 methods with dispersion agree on the sign, and span 0.02 eV, or 1% of r²SCAN+rVV10's value. RPBE, without dispersion, has the same sign as r²SCAN+rVV10.", "zero_point_term_to_add_eV": {"r²SCAN+rVV10": -0.03}}, {"quantity": "reaction energy before anything leaves", "definition": "The energy of the path's end less that of the surface before the step. The path's end may not be the adsorbed product's lowest form.", "eV": {"r²SCAN+rVV10": -0.11, "rev-vdW-DF2": -0.14, "RPBE": -0.17}, "zero_point_term_to_add_eV": {"r²SCAN+rVV10": 0.0}}, {"quantity": "desorption energy of what leaves", "definition": "The energy of the products apart less that of the path's end. It includes the surface's relaxation afterwards, and no barrier to it was searched for. The path's end may not be the adsorbed product's lowest form.", "eV": {"r²SCAN+rVV10": 3.91, "rev-vdW-DF2": 3.97, "RPBE": 2.84}, "agreement": "The slab's 2 methods with dispersion agree on the sign, and span 0.06 eV, or 2% of r²SCAN+rVV10's value. RPBE, without dispersion, has the same sign as r²SCAN+rVV10.", "zero_point_term_to_add_eV": {"r²SCAN+rVV10": -0.03}}, {"quantity": "reaction energy to the lowest adsorbed product found", "definition": "The energy of the lowest adsorbed product of a separate search, to which no path was calculated, less that of the surface before the step. In it the adatom is on 3 terrace atoms, and has F at 1.86 Å (clear of the terrace).", "eV": {"r²SCAN+rVV10": -0.5, "rev-vdW-DF2": -0.64, "RPBE": -0.81}, "agreement": "The slab's 2 methods with dispersion agree on the sign, and span 0.14 eV, or 28% of r²SCAN+rVV10's value. RPBE, without dispersion, has the same sign as r²SCAN+rVV10."}, {"quantity": "desorption energy from the lowest adsorbed product found", "definition": "The energy of the products apart less that of this adsorbed product. No barrier to it was searched for.", "eV": {"r²SCAN+rVV10": 4.3, "rev-vdW-DF2": 4.46, "RPBE": 3.48}, "agreement": "The slab's 2 methods with dispersion agree on the sign, and span 0.16 eV, or 4% of r²SCAN+rVV10's value. RPBE, without dispersion, has the same sign as r²SCAN+rVV10."}], "rate_constants": {"about": "log₁₀ of rates in s⁻¹ over one saddle at one site, by harmonic transition-state theory. Each takes its method's energies, and r²SCAN+rVV10's quantum vibrations of the atoms that the zero-point terms cover, with those under 50 cm⁻¹ raised to that. The spread is that of the methods with dispersion. It isn't the whole error, since tunnelling, other paths, anharmonic motion and the other atoms' entropy are left out. None is given where a barrier is too low for the theory, or from a molecule that the method binds by under 3kT. They haven't been checked against measurements, and aren't rates of growth or etching.", "tables": [{"of": "From the surface before the step over the saddle. The products lie above this saddle, so the whole step can be far slower.", "rates": [{"celsius": 25, "log10_per_second": {"r²SCAN+rVV10": 10.1, "rev-vdW-DF2": 11.0, "RPBE": null}, "spread_in_decades": 0.9}, {"celsius": 250, "log10_per_second": {"r²SCAN+rVV10": 11.3, "rev-vdW-DF2": 11.8, "RPBE": null}, "spread_in_decades": 0.5}, {"celsius": 600, "log10_per_second": {"r²SCAN+rVV10": 11.9, "rev-vdW-DF2": 12.2, "RPBE": null}, "spread_in_decades": 0.3}]}, {"of": "Backwards from the path's end over the saddle.", "rates": [{"celsius": 25, "log10_per_second": {"r²SCAN+rVV10": 8.4, "rev-vdW-DF2": 8.7, "RPBE": 9.7}, "spread_in_decades": 0.3}, {"celsius": 250, "log10_per_second": {"r²SCAN+rVV10": 10.3, "rev-vdW-DF2": 10.5, "RPBE": 11.1}, "spread_in_decades": 0.2}, {"celsius": 600, "log10_per_second": {"r²SCAN+rVV10": 11.4, "rev-vdW-DF2": 11.5, "RPBE": 11.8}, "spread_in_decades": 0.1}]}]}, "notes": ["In rev-vdW-DF2 the atoms' moments differ much from r²SCAN+rVV10's in the surface before the step, the saddle, the path's end and the surface after the step.", "In RPBE the atoms' moments differ much from r²SCAN+rVV10's in the surface before the step, the saddle, the path's end and the surface after the step."], "states": {"about": "All of these are r²SCAN+rVV10's, unless a key names another method. An atom's number is its place in the cell, and a bonded neighbour is any atom within about 1.3 times the sum of the covalent radii, which at a saddle can be a mere contact. Energies count from the surface before the step, with any arriving gas far away. An imaginary wavenumber is from DFT's curvature along a direction that the optimiser's model gave, so its size is a lower limit. Atoms' moments are Hirshfeld's. Where a molecule has no bound empty level, its LUMO is a state of its box. A d band's centre is taken from 10 eV below the Fermi level to 5 eV above. The dipole is the whole cell's, and is positive where its positive end is on top.", "in_order": [{"state": "the surface before the step", "is": "a minimum", "energy_eV": 0.0, "lengths_Å": {"Rh65–F66": 4.15, "Rh54–F66": 2.24, "Rh50–F66": 2.22}, "bonded_neighbours_Å": {"Rh50": "F66 2.22, 9 Rh at 2.60 to 2.73", "Rh54": "F66 2.24, 9 Rh at 2.61 to 2.74", "Rh65": "Rh56 2.45, Rh52 2.46, Rh53 2.46", "F66": "Rh50 2.22, Rh54 2.24, Rh49 2.25"}, "bader_charges_e": {"Rh50": 0.13, "Rh54": 0.12, "Rh65": 0.06, "F66": -0.65}, "moments_muB": {"cell": 0.69, "Rh50": 0.36, "Rh54": 0.34, "Rh65": 1.15, "F66": 0.03}, "work_function_eV": 4.91, "d_band_centres_from_the_fermi_level_eV": {"Rh50": -2.01, "Rh54": -2.02, "Rh65": -1.66}, "cell's_moment_by_method_muB": {"r²SCAN+rVV10": 0.7, "rev-vdW-DF2": 0.0, "RPBE": 0.0}, "dipole_e_Å": 0.18}, {"state": "the path's start", "is": "a minimum", "energy_eV": 0.0, "lengths_Å": {"Rh65–F66": 4.14, "Rh54–F66": 2.25, "Rh50–F66": 2.22}}, {"state": "the saddle", "is": "a saddle", "energy_eV": 0.16, "lengths_Å": {"Rh65–F66": 3.4, "Rh54–F66": 2.79, "Rh50–F66": 2.92}, "angles_deg": {"Rh54–F66–Rh65": 93, "Rh50–F66–Rh65": 138}, "imaginary_wavenumber_per_cm": 89, "bonded_neighbours_Å": {"Rh50": "9 Rh at 2.63 to 2.71", "Rh54": "9 Rh at 2.64 to 2.71", "Rh65": "Rh53 2.45, Rh56 2.46, Rh52 2.46", "F66": "Rh49 1.99"}, "bader_charges_e": {"Rh50": 0.02, "Rh54": 0.04, "Rh65": 0.1, "F66": -0.64}, "moments_muB": {"cell": 0.92, "Rh50": 0.51, "Rh54": 0.46, "Rh65": 1.12, "F66": 0.02}, "work_function_eV": 5.07, "dipole_e_Å": 0.09}, {"state": "the path's end", "is": "a minimum", "energy_eV": -0.11, "lengths_Å": {"Rh65–F66": 2.13, "Rh54–F66": 3.5, "Rh50–F66": 3.9}, "bonded_neighbours_Å": {"Rh50": "9 Rh at 2.64 to 2.69", "Rh54": "9 Rh at 2.63 to 2.70", "Rh65": "F66 2.13, Rh53 2.41, Rh52 2.41, Rh56 2.59", "F66": "Rh65 2.13, Rh49 2.14"}, "bader_charges_e": {"Rh50": -0.03, "Rh54": -0.02, "Rh65": 0.31, "F66": -0.65}, "moments_muB": {"cell": 0.36, "Rh50": 0.47, "Rh54": 0.45, "Rh65": 0.88, "F66": 0.03}, "work_function_eV": 5.14, "dipole_e_Å": 0.05}, {"state": "the surface after the step", "is": "a minimum", "bonded_neighbours_Å": {"Rh50": "9 Rh at 2.65 to 2.68", "Rh54": "9 Rh at 2.66 to 2.68"}, "bader_charges_e": {"Rh50": -0.05, "Rh54": -0.05}, "moments_muB": {"cell": -0.5, "Rh50": 0.46, "Rh54": 0.46}, "work_function_eV": 5.22, "cell's_moment_by_method_muB": {"r²SCAN+rVV10": 0.5, "rev-vdW-DF2": 0.0, "RPBE": 0.0}, "dipole_e_Å": 0.01}, {"state": "the leaving gas", "is": "a molecule of RhF", "lengths_Å": {"Rh65–F66": 1.93}, "bonded_neighbours_Å": {"Rh65": "F66 1.93", "F66": "Rh65 1.93"}, "bader_charges_e": {"Rh65": 0.65, "F66": -0.65}, "moments_muB": {"molecule": 2.0, "Rh65": 1.96}, "homo_lumo_gap_eV": {"r²SCAN+rVV10": 1.33}}]}, "structures": {"about": "Positions in Å of the reacting groups and the atoms that hold them, with the vacuum along +z. The minima and saddles are r²SCAN+rVV10's. The slab is periodic in its plane, so two bonded atoms may be printed a cell apart.", "the path's start": "Rh49 -0.01 6.16 12.52; Rh50 -1.37 8.52 12.51; Rh52 1.27 3.82 12.53; Rh53 2.70 6.24 12.52; Rh54 1.36 8.53 12.51; Rh56 4.09 3.83 12.53; Rh65 2.69 4.62 14.38; F66 -0.02 7.75 14.10", "the saddle": "Rh49 -0.01 6.20 12.54; Rh50 -1.36 8.52 12.50; Rh52 1.28 3.83 12.53; Rh53 2.70 6.25 12.51; Rh54 1.35 8.52 12.51; Rh56 4.09 3.82 12.54; Rh65 2.69 4.66 14.38; F66 0.13 6.88 14.40", "the path's end": "Rh49 0.00 6.19 12.60; Rh50 -1.34 8.51 12.50; Rh52 1.27 3.79 12.48; Rh53 2.71 6.28 12.48; Rh54 1.34 8.53 12.50; Rh56 4.04 3.86 12.59; Rh65 2.39 4.81 14.36; F66 0.56 5.86 14.63"}, "notes_on_the_results": {"doubts": ["In r²SCAN+rVV10 this slab is slightly lower with weak magnetic moments, which are probably an artefact of the functional.", "The program warned of the electronic state or energy of the surface after the step (unconfirmed state)."]}, "run_times": ["search for an adatom's site with the learned potential PET-MAD and D3(BJ), 2 runs (66 atoms): 210 to 364 s each on 16 vCPUs (Intel Xeon).", "r²SCAN+rVV10 relaxation, with the learned potential PET-MAD choosing the steps, 11 runs (64 to 66 atoms): 100 to 2,031 s each on 16 vCPUs (AMD EPYC, AMD EPYC 9755, Intel Xeon).", "r²SCAN+rVV10 single point, with a search for lower electronic states, 14 runs (64 to 66 atoms): 488 to 3,938 s each on 16 vCPUs (AMD EPYC, AMD EPYC 9755, Intel Xeon).", "r²SCAN+rVV10 relaxations of a molecule in the DFT code, from several shapes and spins (2 atoms): 1,875 s on 8 vCPUs (Intel Xeon).", "search for the step's paths with the learned potential PET-MAD and D3(BJ) (66 atoms): 400 s on 16 vCPUs (AMD EPYC).", "starts for a second search with the learned potential PET-MAD and D3(BJ) (66 atoms): 241 s on 8 vCPUs (AMD EPYC).", "searches for saddles and their ends with a learned potential, and not DFT, 6 runs (66 atoms): 7 to 34 s each on one shared H100.", "single points on a second search's paths with the learned potential PET-MAD and D3(BJ) (66 atoms): 31 s on 4 vCPUs (Intel Xeon).", "r²SCAN+rVV10 search for saddles and their ends in the DFT code, with the learned potential PET-MAD choosing the steps (66 atoms): 8,736 s on 16 vCPUs (Intel Xeon).", "r²SCAN+rVV10 relaxation of a molecule in the DFT code, with the learned potential PET-MAD choosing the steps, 2 runs (2 atoms): 232 to 455 s each on 8 vCPUs (Intel Xeon).", "r²SCAN+rVV10 single point of a molecule in the DFT code, with a search for lower electronic states, 2 runs (2 atoms): 206 to 318 s each on 8 vCPUs (Intel Xeon).", "rev-vdW-DF2 single point of a molecule in the DFT code, with a search for lower electronic states (2 atoms): 35 s on 8 vCPUs (Intel Xeon).", "RPBE single point of a molecule in the DFT code, with a search for lower electronic states (2 atoms): 20 s on 8 vCPUs (Intel Xeon).", "rev-vdW-DF2 single point, with a search for lower electronic states, 2 runs (66 atoms): 920 to 946 s each on 16 vCPUs (Intel Xeon).", "RPBE single point, with a search for lower electronic states, 2 runs (66 atoms): 547 to 822 s each on 16 vCPUs (AMD EPYC, Intel Xeon).", "rev-vdW-DF2 single points on 3 structures in the DFT code, with a search for lower electronic states (66 atoms): 1,246 s on 16 vCPUs (Intel Xeon).", "RPBE single points on 3 structures in the DFT code, with a search for lower electronic states (66 atoms): 2,202 s on 16 vCPUs (Intel Xeon).", "r²SCAN+rVV10 force constants by finite differences in the DFT code, 4 runs (64 to 66 atoms): 3,218 to 5,817 s each on 16 vCPUs (AMD EPYC, Intel Xeon).", "r²SCAN+rVV10 force constants by finite differences in the DFT code (2 atoms): 202 s on 8 vCPUs (Intel Xeon).", "relaxations with a learned potential, and not DFT (66 atoms): 1 s on one shared H100."]}